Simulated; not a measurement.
{"material": "Pd(111) on V-ended V₂AlC(0001) (211 MAX structure)", "family": "metal films on ceramics with which they would react", "design": {"metal": "Pd(111)", "substrate": "V2AlC(0001):V"}, "interface": "Pd(111) on V-ended V₂AlC(0001) (211 MAX structure)", "metal_structure": "fcc", "model": "A clean film on a clean face, at 0 K. It is strained to a common cell with at least six of its atoms to a layer, and never to a smaller one or a multiple of that, even where the two lattices match, so it usually meets the face at many different sites. The work of adhesion is the work to part them, or twice the metal's surface energy if that is less. The contact angle follows from it by the Young–Dupré equation.", "method": "r²SCAN+rVV10 with PAW at 450 eV, in the DFT code. The learned potential PET-MAD searched for the face's reconstruction and the film's placing, and DFT relaxed the lowest that it found, with the ceramic's lower half held and the film's outer layers rigid. There is no dipole correction. Each material's crystal and surface energy, and an insulator's band edges, were calculated once beforehand, and aren't among this design's timed runs.", "check_against_measurements": {"summary": "This method failed its check. On 45 pairs that would react, changes in the work of adhesion were 1.3 J/m² from those of liquid drops, mostly read at second hand, where 0.45 was allowed and predicting none gives 0.94. Under half of the large changes had the right sign. The drops' works were divided by 0.78, for temperature. A real drop lies on the products of its reaction, while this film lies on the unreacted crystal. The angle was not scored, and the height and any barrier are unchecked.", "properties": {}}, "known_limit": "The work to part is the strained film's, while the metal's surface energy is the unstrained one. The contact angle, the cap on the work of adhesion and any interface energy therefore mix the two, and may be biased where the strain changes the film's area by over 5%, as it does in this cell. The size of that bias wasn't calculated.", "warnings": ["This face's ending names its highest atoms, or an ionic crystal's highest cation, which needn't make up its whole outer plane."], "work_of_adhesion_J_per_m2": 3.78, "work_to_part_J_per_m2": 5.29, "work_to_part_before_sides_relax_J_per_m2": 5.44, "work_to_part_by_PET_MAD_J_per_m2": 4.91, "given_back_as_sides_relax_J_per_m2": {"film": 0.08, "ceramic": 0.07}, "contact_angle_degrees": 0, "metal_surface_energy_J_per_m2": 1.89, "ceramic_surface_energy_mean_of_both_faces_J_per_m2": 2.72, "first_layer_above_highest_ceramic_atom_angstrom": 2.13, "first_layer_to_nearest_ceramic_atom": {"Pd–Al": {"least_angstrom": 6.6, "mean_angstrom": 6.63, "film_atoms": 7, "film_atoms_near_the_least": 7, "near_means_within_angstrom": 0.35}, "Pd–V": {"least_angstrom": 2.29, "mean_angstrom": 2.44, "film_atoms": 7, "film_atoms_near_the_least": 7, "near_means_within_angstrom": 0.35}, "Pd–C": {"least_angstrom": 3.29, "mean_angstrom": 3.42, "film_atoms": 7, "film_atoms_near_the_least": 7, "near_means_within_angstrom": 0.35}}, "in_the_top_angstrom_of_a_cell_of_the_bare_face": "1 V", "area_angstrom2": 50.3, "film_principal_strains": [0.0466, 0.0466], "angle_as_laid_between_film_shortest_in_plane_bond_and_face_shortest_repeat_degrees": 21.8, "k_mesh": [4, 4, 1], "crystals": ["V₂AlC is indexed in P63/mmc, with a = 2.880 Å, c = 13.098 Å, as DFT relaxed it. It started from the Materials Project's entry mp-1025497, which PET-MAD relaxed first."], "structure_relaxed_by_PET_MAD": {"cell_angstrom": [[-5.76, -4.988, 0.0], [1.44, -7.482, 0.0], [0.0, 0.0, 30.773]], "elements": ["Al", "Al", "Al", "Al", "Al", "Al", "Al", "V", "V", "V", "V", "V", "V", "V", "C", "C", "C", "C", "C", "C", "C", "V", "V", "V", "V", "V", "V", "V", "Al", "Al", "Al", "Al", "Al", "Al", "Al", "V", "V", "V", "V", "V", "V", "V", "C", "C", "C", "C", "C", "C", "C", "V", "V", "V", "V", "V", "V", "V", "Pd", "Pd", "Pd", "Pd", "Pd", "Pd", "Pd", "Pd", "Pd", "Pd", "Pd", "Pd", "Pd", "Pd", "Pd", "Pd", "Pd", "Pd", "Pd", "Pd", "Pd", "Pd", "Pd", "Pd", "Pd", "Pd", "Pd", "Pd"], "positions_angstrom": [[-2.879, -8.315, 5.5], [-4.319, -5.821, 5.5], [-1.439, -5.821, 5.5], [-2.879, -3.327, 5.5], [0.001, -3.327, 5.5], [0.001, -8.315, 5.5], [-4.319, -10.809, 5.5], [-1.44, -9.145, 7.651], [-2.88, -6.651, 7.651], [-0.0, -6.651, 7.651], [-1.44, -4.157, 7.651], [-4.32, -9.145, 7.651], [-0.0, -1.663, 7.651], [-4.32, -4.157, 7.651], [-2.88, -9.977, 8.779], [-4.32, -7.482, 8.779], [-1.44, -7.482, 8.779], [-2.88, -4.988, 8.779], [-0.0, -4.988, 8.779], [-1.44, -2.494, 8.779], [-0.0, -0.0, 8.779], [-2.88, -8.314, 9.905], [-4.32, -5.82, 9.905], [-1.44, -5.82, 9.905], [-2.88, -3.326, 9.905], [0.0, -3.326, 9.905], [0.0, -8.314, 9.905], [-4.32, -10.808, 9.905], [-1.441, -9.145, 12.071], [-2.884, -6.647, 12.074], [-0.004, -6.651, 12.073], [-1.44, -4.157, 12.072], [-4.324, -9.149, 12.072], [0.001, -1.664, 12.075], [-4.325, -4.158, 12.075], [-2.887, -8.313, 14.249], [-4.322, -5.813, 14.257], [-1.441, -5.816, 14.258], [-2.881, -3.327, 14.252], [0.009, -3.33, 14.258], [0.007, -8.317, 14.25], [-4.333, -10.817, 14.258], [-2.866, -9.983, 15.356], [-4.314, -7.506, 15.386], [-1.468, -7.48, 15.358], [-2.874, -4.968, 15.4], [-0.003, -5.0, 15.423], [-1.435, -2.477, 15.379], [-0.013, -0.003, 15.404], [-1.439, -9.12, 16.486], [-2.921, -6.625, 16.494], [-0.042, -6.695, 16.502], [-1.428, -4.117, 16.47], [-4.283, -9.2, 16.498], [0.035, -1.67, 16.509], [-4.34, -4.152, 16.512], [-4.853, -8.309, 18.649], [-1.679, -4.633, 18.708], [-4.313, -5.611, 18.617], [-1.29, -1.594, 18.624], [-2.413, -10.197, 18.618], [0.786, -6.142, 18.654], [-2.013, -7.427, 18.624], [-3.1, -8.661, 20.841], [0.003, -4.719, 20.873], [-2.696, -5.863, 20.883], [-5.377, -6.842, 20.883], [-2.254, -2.96, 20.853], [-3.449, -11.517, 20.874], [-0.378, -7.545, 20.85], [-1.437, -8.891, 23.026], [-4.111, -9.96, 23.026], [-1.025, -6.041, 23.026], [-3.7, -7.11, 23.026], [-0.614, -3.19, 23.026], [-3.288, -4.259, 23.026], [-0.202, -0.34, 23.026], [-4.728, -8.416, 25.273], [-1.642, -4.497, 25.273], [-4.317, -5.566, 25.273], [-1.231, -1.646, 25.273], [-2.465, -10.198, 25.273], [0.62, -6.278, 25.273], [-2.054, -7.347, 25.273]]}, "structure_relaxed_by_DFT": {"cell_angstrom": [[-5.76, -4.988, 0.0], [1.44, -7.482, 0.0], [0.0, 0.0, 30.773]], "elements": ["Al", "Al", "Al", "Al", "Al", "Al", "Al", "V", "V", "V", "V", "V", "V", "V", "C", "C", "C", "C", "C", "C", "C", "V", "V", "V", "V", "V", "V", "V", "Al", "Al", "Al", "Al", "Al", "Al", "Al", "V", "V", "V", "V", "V", "V", "V", "C", "C", "C", "C", "C", "C", "C", "V", "V", "V", "V", "V", "V", "V", "Pd", "Pd", "Pd", "Pd", "Pd", "Pd", "Pd", "Pd", "Pd", "Pd", "Pd", "Pd", "Pd", "Pd", "Pd", "Pd", "Pd", "Pd", "Pd", "Pd", "Pd", "Pd", "Pd", "Pd", "Pd", "Pd", "Pd", "Pd"], "positions_angstrom": [[-2.879, -8.315, 5.5], [-4.319, -5.821, 5.5], [-1.439, -5.821, 5.5], [-2.879, -3.327, 5.5], [0.001, -3.327, 5.5], [0.001, -8.315, 5.5], [-4.319, -10.809, 5.5], [-1.44, -9.145, 7.651], [-2.88, -6.651, 7.651], [-0.0, -6.651, 7.651], [-1.44, -4.157, 7.651], [-4.32, -9.145, 7.651], [-0.0, -1.663, 7.651], [-4.32, -4.157, 7.651], [-2.88, -9.977, 8.779], [-4.32, -7.482, 8.779], [-1.44, -7.482, 8.779], [-2.88, -4.988, 8.779], [-0.0, -4.988, 8.779], [-1.44, -2.494, 8.779], [-0.0, -0.0, 8.779], [-2.88, -8.314, 9.905], [-4.32, -5.82, 9.905], [-1.44, -5.82, 9.905], [-2.88, -3.326, 9.905], [0.0, -3.326, 9.905], [0.0, -8.314, 9.905], [-4.32, -10.808, 9.905], [-1.437, -9.145, 12.048], [-2.88, -6.645, 12.052], [-0.001, -6.649, 12.05], [-1.435, -4.157, 12.05], [-4.322, -9.149, 12.049], [0.005, -1.666, 12.054], [-4.322, -4.159, 12.053], [-2.885, -8.314, 14.197], [-4.321, -5.817, 14.213], [-1.443, -5.811, 14.216], [-2.875, -3.327, 14.202], [0.012, -3.334, 14.216], [0.007, -8.315, 14.203], [-4.331, -10.821, 14.214], [-2.866, -9.982, 15.294], [-4.312, -7.501, 15.34], [-1.461, -7.484, 15.301], [-2.872, -4.974, 15.351], [0.002, -5.0, 15.371], [-1.435, -2.479, 15.32], [-0.007, 0.001, 15.358], [-1.444, -9.126, 16.426], [-2.906, -6.644, 16.44], [-0.04, -6.694, 16.448], [-1.428, -4.118, 16.428], [-4.276, -9.19, 16.442], [0.021, -1.664, 16.449], [-4.318, -4.146, 16.45], [-4.835, -8.319, 18.584], [-1.683, -4.608, 18.653], [-4.318, -5.607, 18.535], [-1.288, -1.617, 18.56], [-2.441, -10.174, 18.556], [0.767, -6.157, 18.589], [-1.992, -7.411, 18.568], [-3.108, -8.66, 20.757], [0.001, -4.722, 20.79], [-2.702, -5.86, 20.803], [-5.375, -6.846, 20.806], [-2.255, -2.953, 20.773], [-3.448, -11.521, 20.795], [-0.376, -7.541, 20.771], [-1.438, -8.892, 22.941], [-4.112, -9.961, 22.941], [-1.026, -6.041, 22.941], [-3.701, -7.11, 22.941], [-0.615, -3.191, 22.941], [-3.289, -4.26, 22.941], [-0.204, -0.34, 22.941], [-4.729, -8.417, 25.188], [-1.644, -4.497, 25.188], [-4.318, -5.566, 25.188], [-1.232, -1.647, 25.188], [-2.466, -10.198, 25.188], [0.619, -6.279, 25.188], [-2.055, -7.348, 25.188]]}, "work_of_adhesion_is_capped": "The calculated work to part is larger than the metal's own work of cohesion, so the work of adhesion is the latter. The work to part is the interface's, and a margin of under about 0.1 J/m² doesn't settle which would break first.", "notes_on_the_results": {"warnings": ["By PET-MAD's energies of known phases, these two would react, by 0.31 eV an atom. This is their contact before any new phase has grown."]}, "run_times": ["search of a film's placings with PET-MAD (84 atoms): 45 s on 16 vCPUs (AMD EPYC).", "r²SCAN+rVV10 relaxation of a slab, 5 runs (28 to 84 atoms): 23 to 251 s each on 16 vCPUs (AMD EPYC, Intel Xeon)."]}